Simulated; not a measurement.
{"property": "binding of a point defect to a dislocation", "host": "SiC", "host_structure": "4H", "dislocation": "basal 30° Shockley partial", "burgers_vector": "1/3⟨1-100⟩, 1.78 Å long", "line": "⟨11-20⟩", "glide_plane": "(0001)", "core": "C core", "form": "glide set, with its core atoms paired along the line", "defect": "Ni in place of Si", "series": ["Substitutes for Si, and its vacancy, at the basal 30° Shockley partial (C core) in 4H-SiC, by defect", "Ni in place of Si at the dislocations of 4H-SiC, by dislocation"], "definition": "The defect's energy in the perfect crystal less that at its best place found at the core, each over the same cell without it, so that a positive value means attraction. The defect is defined by the atoms added and removed, and may take any shape. The main value has the Fermi level at the middle of each method's own gap, and on each side the charge that HSE06 makes stable there, among those found. The cores' own bands keep their filling.", "cell": "A periodic cell of 896 atoms, 12.3 Å long along the line, has two straight dislocations of opposite sign, joined by a ribbon of single Shockley stacking fault. Each lies 17 Å from the nearest other, and the cell was strained to cancel its mean stress, except along the line. The two cores are chemically unlike. One dislocation takes the defect.", "method": "Plane-wave PAW DFT in our DFT code, at 0 K, with no vibrations or spin–orbit coupling. Every run has a cutoff of 330 eV (the middle of its fade, and below the program's default for many elements) and Gaussian smearing of 0.01 eV. r²SCAN relaxed the structures, at its own lattice. The values in HSE06 and a dielectric-dependent r²SCAN hybrid (15.1% exact exchange, which is 1/ε∞ in r²SCAN) are single points on those. Each supercell's energy follows our DFT code's search for lower electronic states, magnetic ones included. The reference is a perfect supercell of 896 atoms with the same length along the line. Forces are under 0.02 eV/Å, at the k-point (¼, ¼, ¼). Charged cells have Kumagai and Oba's correction, with r²SCAN's static permittivity (a mean of 10.0), and the two cells are aligned by the potential at the atoms farthest from the cores. A charge counts only where our own test finds its carriers bound to the defect, and not spread through the cell or along a core. A carrier that only a hybrid's own relaxation would trap is missed.", "search": "At the core the learned potential PET-OMat made 68 relaxations, from unlike sites and from random leaps. At each charge of the main search another learned potential relaxed 48 starts. DFT relaxed 17 structures: the lowest of those and some sites picked for their strain or bonding, and at other charges its own lowest and some with a bond opened. The perfect crystal was searched likewise, with 10 in DFT.", "known_errors": "This kind of calculation missed its small check against measurements. In Si, r²SCAN binds neutral O 44% and neutral B 90% more strongly than measured, and neutral Au 53% more weakly, though measurements average over sites. A weaker check of sites, mostly against images of nitride alloys, passed with 9 of 10: in eight cases in GaN, AlN and diamond (four from one experiment) r²SCAN puts the solute on the observed side of the core, as its size alone would, and in GaN it picks the dislocation that gathers more Al, but not the one that gathers more Mg. Binding energies in other hosts, and the charge levels, are unchecked. In 15 repeats, a cell with 1.8 times the atoms changed r²SCAN's binding by 0.025 eV (3%) on average, and by up to 0.08 eV (20%) for a charged dopant in GaAs. In 5, a longer line changed it by 0.016 eV (1%) on average. In 29 random cases, two searches from different seeds, one twice as wide and neither with exchanges of atoms, gave main values within 0.05 eV in 25. For a vacancy and an interstitial in SiC they differed by 0.6 and 0.7 eV (19 and 66%). In 6 cases the energy at some charge differed by over 0.1 eV, so the other charges and the levels are less sure. On 67 bindings in 14 semiconductors, r²SCAN in VASP differed by 0.024 eV (2%) on average, and at most by 0.18 eV (43%), for Cu in InP. That leaves out five in which VASP ended in another spin state, and those in which it gave no value. In 58 tests of r²SCAN, PBEsol and RPBE on small cells, these settings gave forces within 0.5% of those at 600 eV with the default cores.", "charge": {"at_the_core": -1, "in_the_perfect_crystal": -1}, "binding_energy_eV": {"r²SCAN": 1.27, "HSE06": 1.26, "dielectric-dependent r²SCAN hybrid": 1.18}, "agreement": "All find attraction. They span 0.09 eV, or 7% of their mean size.", "by_charge": {"+2": {"r²SCAN at the core": "changes the other dislocation's bonds, probably by passing carriers to it", "r²SCAN in the perfect crystal": "4 C at 1.91–1.92 Å, 0.0 μB, and metastable, as freeing carriers to a band gains 0.07 eV"}, "+1": {"r²SCAN at the core": "changes the other dislocation's bonds, probably by passing carriers to it", "r²SCAN in the perfect crystal": "4 C at 1.92–1.93 Å, 1.0 μB"}, "0": {"r²SCAN at the core": "4 C at 1.94–2.00 Å, 0.0 μB", "r²SCAN in the perfect crystal": "4 C at 1.94–1.96 Å, 2.0 μB", "binding_eV": {"r²SCAN": 1.55, "HSE06": 1.61}}, "−1": {"r²SCAN at the core": "4 C at 1.97–2.05 Å, 1.0 μB", "r²SCAN in the perfect crystal": "4 C at 1.97–1.99 Å, 3.0 μB", "binding_eV": {"r²SCAN": 1.27, "HSE06": 1.26}}, "−2": {"r²SCAN at the core": "4 C at 2.01–2.08 Å, 2.0 μB, but not stable while the clean core is neutral, so the core itself may hold these carriers", "r²SCAN in the perfect crystal": "4 C at 2.00–2.01 Å, 2.0 μB"}}, "charge_levels": {"about": "Transitions between the charges that count, in eV above the perfect crystal's valence edge, so with no shallow, hydrogen-like ones. HSE06 has only the charges that r²SCAN makes stable, or nearly so, in or near its gap, at the core or in the crystal. The core's are given only within the window in which the clean core stays neutral, as judged by the clean array's bands and by opening a bond to trap two carriers. Here it's narrowed by a deeper trap, which separate runs found by relaxing a guest's charged form without the guest.", "r²SCAN": {"crystal's_gap": 2.61, "in_the_perfect_crystal": {"+1/0": 0.33, "0/−1": 0.77, "−1/−2": 2.13}, "window": [0.44, 1.7], "at_the_core": {"0/−1": 1.05}, "binding_eV_with_the_Fermi_level_at_the_window's_ends": [1.55, 1.27]}, "HSE06": {"crystal's_gap": 3.14, "in_the_perfect_crystal": {"+1/0": 0.4, "0/−1": 0.82, "−1/−2": 2.28}, "window": [0.46, 2.39], "at_the_core": {"0/−1": 1.18}, "binding_eV_with_the_Fermi_level_at_the_window's_ends": [1.61, 1.14]}}, "by_place": {"about": "r²SCAN's binding at each unlike place that it relaxed, with the charge 0 there and in the perfect crystal. The crystal has hexagonal and cubic sites, and the reference is the lower, so a place of the other sort includes their difference.", "columns": ["x from the core's middle (Å)", "y", "the clean site's volume (% over the crystal's)", "nearest atoms", "binding (eV)"], "rows": [[1.4, 0.2, 11.6, "4 C at 1.94–2.00 Å, with 0 μB, for 2 in the crystal", 1.55], [-1.5, 0.2, 9.1, "4 C at 1.96–1.99 Å, with 0 μB, for 2 in the crystal", 1.33], [0.0, -2.2, -1.3, "4 C at 1.86–1.97 Å, with 0 μB, for 2 in the crystal", 0.72], [1.7, 0.4, 1.2, "4 C at 1.89–1.96 Å, with 0 μB, for 2 in the crystal", 0.6], [-4.4, 0.4, -3.1, "4 C at 1.86–1.96 Å", 0.31], [-8.5, 7.9, -0.7, "4 C at 1.95–1.96 Å", -0.03, "between the dislocations"]]}, "structures_in_r²SCAN": {"about": "Of the main states. Atoms are given in Å from the guest, with z along the line, and at the core y normal to (0001). The crystal's nearest neighbours are 1.89 Å apart. A Löwdin charge depends on its basis, and suits only a comparison of the two places.", "clean_core": {"period_ang": 6.16, "in_6.16_ang_of_line": {"rings_of_3_4_5_or_7_atoms": {"5": 3}, "atoms_without_their_four_usual_neighbours": {"C bonded to 1 C and 3 Si": 2}}, "shortest_and_longest_bonds_ang": {"Si–C": [1.81, 1.98], "C–C": [1.74, 1.74]}, "least_and_greatest_bond_angle_deg": [89, 128]}, "at_the_core": {"ang_from_the_core's_middle": 1.5, "side": "level with its middle", "clean_site's_Voronoi_volume_percent_over_the_crystal's": 11.6, "clean_site's_neighbours": {"C": 4}, "electron's_potential_energy_at_the_clean_site_over_the_far_atoms'_eV": -0.25, "nearest_atoms": "4 C at 1.97–2.05 Å", "ang_off_its_site": 0.12, "host_atoms_that_moved_over_0.3_bonds": 0, "Lowdin_charge_e": 0.96, "moment_added_to_the_cell_muB": 1.0, "guest's_Hirshfeld_moment_muB": 0.68, "charge_correction_eV": 0.07, "atoms": ["Ni 0.00 0.00 0.00", "C -1.49 -0.66 1.10", "C 1.11 -0.63 1.52", "C 1.05 -0.49 -1.64", "C -0.13 1.99 -0.46", "Si -1.44 -2.44 0.38", "Si 0.80 2.55 1.09", "Si 0.14 0.06 2.92", "Si 1.14 -2.35 -1.44", "Si 2.77 0.09 1.35", "Si -3.08 0.11 0.62", "Si 1.17 -2.47 1.64", "C -1.49 -0.72 2.74", "Si 0.20 0.10 -3.21", "Si 2.77 0.13 -1.70", "Si -1.92 2.55 -0.67", "C -0.62 -2.98 -1.29", "C -0.08 1.95 2.66", "Si 0.81 2.61 -1.94"]}, "in_the_perfect_crystal": {"nearest_atoms": "4 C at 1.97–1.99 Å", "ang_off_its_site": 0.0, "host_atoms_that_moved_over_0.3_bonds": 0, "Lowdin_charge_e": 1.12, "moment_added_to_the_cell_muB": 3.0, "guest's_Hirshfeld_moment_muB": 1.58, "charge_correction_eV": 0.07, "atoms": ["Ni 0.00 0.00 0.00", "C -0.93 -0.66 1.61", "C -0.93 -0.66 -1.61", "C 1.86 -0.66 0.00", "C 0.00 1.99 0.00", "Si -0.01 0.00 -3.07", "Si -0.01 0.00 3.07", "Si -2.66 0.00 -1.54", "Si 2.66 0.00 1.53", "Si 2.66 0.00 -1.53", "Si -2.66 0.00 1.54", "Si 1.78 -2.50 0.00", "Si -0.89 -2.50 -1.54", "Si -0.89 -2.50 1.54", "Si 1.77 2.52 0.00", "Si -0.88 2.52 1.53", "Si -0.88 2.52 -1.53"]}}, "run_times": ["r²SCAN relaxation of the host alone in the dipole's cell, with a search for lower electronic states, in our DFT code (896 atoms): 552 s on 32 vCPUs (AMD EPYC).", "a search of a defect's sites and shapes, with the learned potential PET-OMat, 2 runs (896 atoms): 160 to 288 s each on 16 vCPUs (AMD EPYC, Intel Xeon).", "r²SCAN relaxation of the defect in the dipole's cell, with a search for lower electronic states, in our DFT code, 17 runs (896 atoms): 62 to 204 s each on one H100.", "relaxations with a learned potential, and not DFT, 10 runs (896 atoms): 5 to 17 s each on one shared H100.", "HSE06 single point of the defect in the dipole's cell, with a search for lower electronic states, in our DFT code, 3 runs (896 atoms): 162 to 438 s each on one H100.", "HSE06 single point of the host alone in the dipole's cell, with a search for lower electronic states, in our DFT code (896 atoms): 57 s on one H200.", "r²SCAN relaxation of carriers that the clean core traps, in the dipole's cell, with a search for lower electronic states, in our DFT code, 2 runs (896 atoms): 652 to 792 s each on 32 vCPUs (AMD EPYC).", "HSE06 single point of carriers that the clean core traps, in the dipole's cell, with a search for lower electronic states, in our DFT code (896 atoms): 57 s on one H200.", "dielectric-dependent r²SCAN hybrid single point of the defect in the dipole's cell, with a search for lower electronic states, in our DFT code (896 atoms): 229 s on one H100.", "dielectric-dependent r²SCAN hybrid single point of the host alone in the dipole's cell, with a search for lower electronic states, in our DFT code (896 atoms): 78 s on one H200.", "r²SCAN relaxation of the host alone in the perfect supercell, with a search for lower electronic states, in our DFT code (896 atoms): 455 s on 32 vCPUs (AMD EPYC).", "r²SCAN relaxation of the defect in the perfect supercell, with a search for lower electronic states, in our DFT code, 10 runs (896 atoms): 64 to 126 s each on one H100.", "HSE06 single point of the defect in the perfect supercell, with a search for lower electronic states, in our DFT code, 5 runs (896 atoms): 82 to 235 s each on one H100.", "HSE06 single point of the host alone in the perfect supercell, with a search for lower electronic states, in our DFT code (896 atoms): 61 s on one H200.", "dielectric-dependent r²SCAN hybrid single point of the defect in the perfect supercell, with a search for lower electronic states, in our DFT code (896 atoms): 104 s on one H100.", "dielectric-dependent r²SCAN hybrid single point of the host alone in the perfect supercell, with a search for lower electronic states, in our DFT code (896 atoms): 88 s on one H100."]}